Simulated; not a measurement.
{"formula": "YAgSe2", "space_group": "R-3m", "property": "effective masses", "method": {"name": "r²SCAN+rVV10 without spin–orbit coupling or phonons, as the bare bands' conductivity masses, averaged over each edge's carriers at 300 K", "program": "The DFT code and BoltzTraP2 26.3.1", "known_error": "In our tests against HSE06 with spin–orbit coupling, r²SCAN's mean masses were 8% off for the electrons of 12 semiconductors and 13% off for the holes of nine, which were mostly too light."}, "notes": ["A carrier's mass is the harmonic mean over directions.", "The distance to the next band is the least at one k-point, among the states within 0.1 eV of the edge.", "Spin–orbit coupling splits a degenerate valence top, and can make the holes' density-of-states mass lighter.", "Coordinates of k are in the reciprocal axes of the conventional cell.", "The remaining notes are on the crystal's structure and ground state.", "r²SCAN+rVV10 puts Cu's and Ag's filled d levels too high, so such a compound's gap is typically 0.6 to 1.1 eV too narrow, and can close."], "caution": "The crystal's structure or ground state is in some doubt; see the notes after the results.", "structure": {"cell": {"a": 4.178, "c": 23.793}, "sites": [["Ag", "3a", 0, 0, 0], ["Y", "3b", 0, 0, 0.5], ["Se", "6c", 0, 0, 0.103]], "relaxed_in": "r²SCAN+rVV10", "starting_structure": "a calculated one from the Alexandria database"}, "values": {"electron_mass_mₑ": 0.33, "electron_masses_by_direction_mₑ": {"in the ab plane": 0.92, "along c": 0.15}, "electron_density_of_states_mass_mₑ": 0.48, "effective_density_of_conduction_states_at_300_K_per_cm3": 8.4e+18, "conduction_bottom_at": "Γ", "distance_to_the_next_conduction_band_eV": 1.2, "hole_mass_mₑ": 0.59, "hole_masses_by_direction_mₑ": {"in the ab plane": 0.56, "along c": 0.68}, "hole_density_of_states_mass_mₑ": 0.93, "effective_density_of_valence_states_at_300_K_per_cm3": 2.3e+19, "valence_top_at": "zone-boundary point k = (0, 0, 1.5)", "distance_to_the_next_valence_band_eV": 0.0}, "ground_state": {"method": "r²SCAN+rVV10", "program": "dft", "energy_above_hull_meV_per_atom": 122, "magnetic_order": "none"}, "notes_on_the_results": {"notes": ["Two bands meet at the valence top, to within 5 meV.", "The remaining notes are on the crystal's structure and ground state.", "The crystal lies 122 meV per atom above another structure of this formula, one built by analogy with a form of YAgTe₂, in space group P-42_1m.", "Another structure of this formula, one from the Materials Project in space group P2_12_12_1, lies 109 meV per atom below the crystal."]}, "run_times": {"this_property": ["r²SCAN+rVV10 single point with band energies, 6 runs (4 atoms, 100 k-points): from 9 s (bands at 58 k-points) to 22 s (bands at 217 k-points) on 4 vCPUs (Intel Xeon), summing to 90 s.", "BoltzTraP2, band interpolation and Boltzmann transport (4 atoms, 3 bands, 638 irreducible k-points): 41 s on 4 vCPUs (AMD EPYC).", "Together these used 8.7 vCPU-minutes."]}}